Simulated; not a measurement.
{"formula": "Ba3Zn10In", "space_group": "Immm", "property": "electric field gradients and quadrupole couplings", "method": {"name": "r²SCAN", "program": "dft", "known_error": "In our tests on 74 crystals, 83 quadrupole couplings of various elements lay typically 10% from the measured ones, and within 25% four times in five, though small ones can be far off."}, "notes": ["The gradients are for atoms at rest. Vzz is the tensor's principal value of largest size. A coupling is the size of eQVzz/h, for the isotope's tabulated quadrupole moment Q (Stone, IAEA, INDC(NDS)-0833, 2021). A site's number counts its element's sites in the structure's order.", "Spin–orbit coupling is left out, which can move the gradients at and beside In. In our tests it moved some heavy elements' by next to nothing, and Bi's in Bi₂Se₃ by over half."], "caution": "Some of these results are doubtful; see the notes after them.", "structure": {"cell": {"a": 4.698, "b": 9.534, "c": 14.028}, "sites": [["Ba", "2a", 0, 0, 0], ["Ba", "4i", 0, 0, 0.3013], ["Zn", "4h", 0, 0.2067, 0.5], ["Zn", "8l", 0, 0.2752, 0.1415], ["Zn", "8l", 0, 0.3559, 0.3398], ["In", "2d", 0.5, 0, 0.5]], "relaxed_in": "r²SCAN", "starting_structure": "a guess, made by putting other elements into another crystal's structure, and relaxing or resizing it with learned potentials"}, "values": {"sites": {"Ba1": {"Vzz_1e21_V_per_m2": 2.1, "asymmetry": 0.81, "isotope": "137Ba", "quadrupole_coupling_size_MHz": 12.0, "highest_NQR_line_MHz": 6.6}, "Ba2": {"Vzz_1e21_V_per_m2": -3.24, "asymmetry": 0.25, "isotope": "137Ba", "quadrupole_coupling_size_MHz": 18.5, "highest_NQR_line_MHz": 9.34}, "Zn1": {"Vzz_1e21_V_per_m2": -2.96, "asymmetry": 0.44, "isotope": "67Zn", "quadrupole_coupling_size_MHz": 8.73, "highest_NQR_line_MHz": 2.53}, "Zn2": {"Vzz_1e21_V_per_m2": 4.53, "asymmetry": 0.51, "isotope": "67Zn", "quadrupole_coupling_size_MHz": 13.4, "highest_NQR_line_MHz": 3.84}, "Zn3": {"Vzz_1e21_V_per_m2": 4.09, "asymmetry": 0.75, "isotope": "67Zn", "quadrupole_coupling_size_MHz": 12.1, "highest_NQR_line_MHz": 3.32}, "In": {"Vzz_1e21_V_per_m2": -9.34, "asymmetry": 0.3, "Vzz_axis": "along c", "isotope": "115In", "quadrupole_coupling_size_MHz": 174, "highest_NQR_line_MHz": 28.8}}}, "ground_state": {"method": "r²SCAN", "program": "dft", "energy_above_hull_meV_per_atom": 113, "magnetic_order": "none"}, "notes_on_the_results": {"notes": ["By Löwdin's projections, In's p orbital along the axis of Vzz holds 1.06 electrons, and the two across it 1.01 each on average. These counts move charge from anions to cations, so they compare only between sites with like neighbours, and to about 0.03 electron. In our tests an imbalance of under 0.2 electron followed the gradient poorly.", "At Ba1, Ba2, Zn1, Zn2 and Zn3, a coarser mesh of k-points may change the gradient by up to a quarter, or by 0.04 × 10²¹ V/m² where it is small.", "Where the asymmetry is near 1, Vzz's sign and axis say little.", "The remaining notes are on the crystal's structure and ground state.", "Started from a learned potential's guess instead, DFT relaxes the crystal into another form, with space group Immm and 23.05 Å³ per atom, which is 20 meV per atom lower, and which the energy above the hull doesn't count."]}, "run_times": {"this_property": ["r²SCAN single point with electric field gradients, 2 runs (14 atoms): 8 s (288 k-points) and 29 s (675 k-points) on 16 vCPUs.", "r²SCAN single point (14 atoms, 288 k-points): 37 s on 16 vCPUs (Intel Xeon).", "Together these used 20 vCPU-minutes."]}}